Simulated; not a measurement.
{"formula": "Sr2LaRhO6", "space_group": "P2_1/c", "property": "electric field gradients and quadrupole couplings", "method": {"name": "r²SCAN", "program": "dft", "known_error": "In our tests on 74 crystals, none a known magnet or with a U, 83 quadrupole couplings lay typically 10% from the measured ones, but small ones can be far off, and in four salts with nearly degenerate d orbitals Fe's Mössbauer splittings were mostly 1.6 to 3 times too large."}, "notes": ["The gradients are for atoms at rest. Vzz is the tensor's principal value of largest size. A coupling is the size of eQVzz/h, for the isotope's tabulated quadrupole moment Q (Stone, IAEA, INDC(NDS)-0833, 2021). A site's number counts its element's sites in the structure's order.", "The gradients are those of the magnetic state, whose order, uneven filling of the orbitals or slight distortion can give a site a gradient or an asymmetry that the structure's symmetry forbids. Where it makes a site's atoms differ, the largest is given. An NQR line leaves out the hyperfine field of that order, which would split it.", "The remaining notes are on the crystal's structure and ground state.", "Without a U, r²SCAN can turn an insulating oxide or halide with moments into a metal.", "r²SCAN can give a metal moments that are too large, or that the real one lacks, and can choose the wrong order."], "caution": "Some of these results are doubtful; see the notes after them.", "values": {"sites": {"Sr": {"Vzz_1e21_V_per_m2": -4.6, "asymmetry": 0.25, "isotope": "87Sr", "quadrupole_coupling_size_MHz": 33.9, "highest_NQR_line_MHz": 5.62}, "La": {"Vzz_1e21_V_per_m2": 3.01, "asymmetry": 0.51, "Vzz_axis": "at 74° to its shortest bond (to O)", "isotope": "139La", "quadrupole_coupling_size_MHz": 15.0, "highest_NQR_line_MHz": 3.13}, "Rh": {"Vzz_1e21_V_per_m2": 7.9, "asymmetry": 0.62}, "O1": {"Vzz_1e21_V_per_m2": 7.17, "asymmetry": 0.1, "isotope": "17O", "quadrupole_coupling_size_MHz": 4.44, "highest_NQR_line_MHz": 1.33}, "O2": {"Vzz_1e21_V_per_m2": 6.97, "asymmetry": 0.33, "isotope": "17O", "quadrupole_coupling_size_MHz": 4.31, "highest_NQR_line_MHz": 1.27}, "O3": {"Vzz_1e21_V_per_m2": 7.45, "asymmetry": 0.13, "isotope": "17O", "quadrupole_coupling_size_MHz": 4.61, "highest_NQR_line_MHz": 1.38}}}, "structure": {"cell": {"a": 5.871, "b": 5.978, "c": 10.086, "beta": 124.35}, "sites": [["Sr", "4e", 0.2674, 0.0465, 0.7521], ["La", "2a", 0, 0, 0], ["Rh", "2d", 0.5, 0, 0.5], ["O", "4e", 0.1845, 0.0287, 0.2765], ["O", "4e", 0.2812, 0.6898, 0.0471], ["O", "4e", 0.3694, 0.2314, 0.0531]], "relaxed_in": "r²SCAN", "starting_structure": "a calculated one from the Alexandria database"}, "ground_state": {"method": "r²SCAN", "program": "dft", "energy_above_hull_meV_per_atom": 47, "magnetic_order": "ferromagnetic"}, "notes_on_the_results": {"notes": ["At Sr, Rh, O1, O2 and O3, a coarser mesh of k-points may change the gradient by up to a quarter, or by 0.04 × 10²¹ V/m² where it is small.", "The remaining notes are on the crystal's structure and ground state.", "The ground state leaves out spin–orbit coupling, which is strong on Rh, and can change or remove the moments, and with them the order and any gap."]}, "run_times": {"this_property": ["r²SCAN single point with electric field gradients, 2 runs (20 atoms, spin-polarised): 53 s (300 k-points) and 2.4 min (640 k-points) on 16 vCPUs (AMD EPYC)."]}}